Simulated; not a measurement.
{"formula": "Ga5P3Se2S", "space_group": "Pmm2", "property": "band gap under pressure", "method": {"name": "r²SCAN, from cells of slightly less and more volume with the shape and atoms relaxed, at 0 K", "program": "dft", "known_error": "In our tests of r²SCAN on nine mostly stiff crystals without moments, the gap's dE/d ln V was on average 1.0 eV from the measured one and its dE/dP 7 meV per GPa, though a soft crystal's error per GPa can be many times that."}, "notes": ["The remaining notes are on the crystal's structure and ground state.", "The gap in r²SCAN is typically 20 to 30% too narrow, by our tests."], "caution": "Some of these results are doubtful; see the notes after them.", "structure": {"cell": {"a": 3.85, "b": 11.437, "c": 5.493}, "sites": [["Ga", "1a", 0, 0, 0], ["Ga", "2g", 0, 0.3416, 0.0083], ["Ga", "2h", 0.5, 0.1653, 0.4971], ["P", "1c", 0.5, 0, 0.7511], ["P", "2g", 0, 0.1693, 0.2487], ["Se", "2h", 0.5, 0.3456, 0.7293], ["S", "1b", 0, 0.5, 0.2422]], "relaxed_in": "r²SCAN", "starting_structure": "a calculated one, made by putting other elements into a structure from the Materials Project or the Crystallography Open Database and relaxing it with the learned potential PET-OMat"}, "values": {"gap_slope_with_pressure_meV_per_GPa": 38.0, "gap_slope_with_log_volume_eV": -2.3, "least_direct_gap_slope_with_log_volume_eV": null, "hydrostatic_bulk_modulus_GPa": 60.6}, "ground_state": {"method": "r²SCAN", "program": "dft", "energy_above_hull_meV_per_atom": 5, "band_gap_eV": 1.76, "magnetic_order": "none"}, "notes_on_the_results": {"notes": ["With 2% less and more volume (steps of 0.02 in ln V), and the shape and atoms relaxed, the pressure changes by +1.27 and −1.16 GPa, which is a bulk modulus of 60.6 GPa. Each 1% of volume changes a by 0.30%, b by 0.31% and c by 0.39%.", "The r²SCAN gap changes by +46 meV when squeezed and by −46 meV when stretched, so dE/d ln V is −2.30 eV and dE/dP is 38.0 meV per GPa.", "The least direct gap changes by +72 meV when squeezed and by −88 meV when stretched. Those make no single slope. The squeezed side alone gives a dE/d ln V of −3.61 eV and the stretched side −4.41, and neither counts as a result."]}, "run_times": {"this_property": ["r²SCAN relaxation in a fixed cell, 6 runs (11 atoms, 180 k-points): from 15 s (1 step) to 34 s (5 steps) on 16 vCPUs, summing to 2.5 min.", "r²SCAN single point with band energies, 3 runs (11 atoms): from 19 s (40 k-points, bands at 38 k-points) to 20 s (32 k-points, bands at 37 k-points) on 4 vCPUs (AMD EPYC), summing to 59 s.", "Together these used 44 vCPU-minutes."]}}